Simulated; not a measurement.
{"step": "AlH2(N(CH3)3)* → AlH(N(CH3)3)* + H*", "face": "IrAl(110)", "about": "Part of a network of reactions for the thermal atomic layer deposition of IrAl on itself. The slab was cut from the crystal at rev-vdW-DF2's lattice (a = 3.006 Å), and is 6.5 Å thick, with its lowest 50% of atoms held and Al and Ir outermost. In rev-vdW-DF2 it had the lowest surface energy, by only 1 to 3%, of 8 endings of 5 low-index faces that aren't polar, each in its smallest cell, at chemical potentials midway between those of the film's equilibria with its two neighbouring solids. In rev-vdW-DF2's tests of this slab with Cl, CO and an adatom, a finer k-mesh than the energies' moved an energy of adsorption by up to 0.04 eV (2.2%), a wider cell (where the site was the same) by 0.02 eV (1.0%), and more held layers by 0.08 eV (4.1%), where the percentages are of those energies' mean size.", "method": "Plane-wave PAW DFT in our DFT code. rev-vdW-DF2 made the structures and vibrations, from starts that learned potentials proposed, and r²SCAN+rVV10, optB88-vdW and RPBE are single points on those structures. optB88-vdW is close kin to rev-vdW-DF2, so their agreement shows little, and RPBE has no dispersion, so it binds large fragments too weakly. A star marks what is adsorbed. Each fragment is alone in its cell on a clean face, where a film that grows is crowded and rough. Energies are electronic, with no zero-point energy unless they say so. The slab is Al32Ir32, with its lowest 32 atoms held, in a cell of 1.02 nm² by 25 Å, with a dipole correction. Its k-mesh is 2×2 shifted for structures and 3×3 for energies, which are extrapolated from a Gaussian smearing of 0.2 eV. Each energy had a search for lower electronic states. rev-vdW-DF2's also tested for a magnet, and the other methods have spin only where it found one. Wavenumbers are with the slab held still, so by the reduced mass the stretch of a bond to one of its atoms is too low, by up to about half where that atom is much the lighter. Reactants and products are each at their lowest found, and apart, from runs that aren't among those timed here. Atoms count as bonded within 1.22 times the sum of their covalent radii plus 0.1 Å, and hollows of different stacking aren't told apart.", "search": "The learned potential PET-MAD began 18 scans and 40 guesses with the bonds half made, and refined the lowest, which it also tried at 24 other places. Another learned potential climbed from 32 copies of the lowest tops. DFT tried 2 of the lowest paths, and a lower one may exist. Moves between sites and conformers are taken to be faster than the step. One calculator jumped between all these structures, which is the likely cause of any warning on its trajectory's energy.", "known_errors": ["Against 15 barriers of small molecules on Ru, Rh, Ir and NiAl, derived from measurements (three are those of functionals that match molecular beams, one of them RPBE), the mean absolute error was 0.41 eV (46% of the mean size) in rev-vdW-DF2, 0.50 (55%) in r²SCAN+rVV10, 0.35 (39%) in optB88-vdW and 0.16 (18%) in RPBE. On average rev-vdW-DF2 put the 7 from the gas 0.56 eV (77%) too low, the 5 splittings on the surface 0.29 eV (31%) too low and the 3 recombinations 0.28 eV (22%) too high. In rev-vdW-DF2, 29 differences between them of over 0.2 eV (0.87 on average) were 58% off, and 86% had the right sign. So rev-vdW-DF2 missed our pass mark (0.2 eV and 25%, with differences under 50% off and 85% right in sign). RPBE met it. Trends between faces are barely tested. No measured case had a halogen, a precursor or a large ligand, or was on Mo or a silicide.", "In all 26 whole reactions that were checked against tabulated enthalpies (of metal halides, carbonyls and RuO₄), all four methods put the way from the gaseous precursor to the film too far uphill, by a mean 1.6 to 1.9 eV a molecule (47% to 57% of the mean size). Their spread doesn't show this error, and how it's shared among the steps is unknown.", "A random 162 steps were searched again on PET-MAD alone, about three times as hard and from another seed. In rev-vdW-DF2 its top was over 0.1 eV lower (about 14% of a typical barrier) in 24, and that much higher in 11. Only 10 of the lower ones were converged saddles that lead to the products, and those were at most 0.5 eV lower.", "As a test of the program alone, VASP made r²SCAN+rVV10 single points on the same structures for 1099 steps of smaller fragments without spin. Its barriers differed from our DFT code's by a mean 0.004 eV (0.6% of their mean size), and by at most 0.03."], "outcome": "The top is a saddle that was converged on DFT's forces, with a negative curvature along its mode. DFT relaxations from its two sides gave the structures before and after it. Those could stop at 0.05 eV/Å, so either may be a shelf and no true minimum. The Al–H distance is already 2.06 Å in the minimum before this saddle, as such a bond is stretched in the reactant too.", "top_above_the_reactants_eV": {"rev-vdW-DF2": 0.2, "r²SCAN+rVV10": 0.22, "optB88-vdW": 0.23, "RPBE": 0.2, "range": "0.03 eV, 14% of their mean size (0.03 eV without RPBE)"}, "reaction_energy_eV": {"rev-vdW-DF2": -0.18, "r²SCAN+rVV10": -0.31, "optB88-vdW": -0.06, "RPBE": -0.17, "range": "0.25 eV, 139% of their mean size (0.25 eV without RPBE)", "signs": "agree"}, "rates": {"about": "By transition-state theory, at kT/h over the highest in free energy of the top and the two sides, with no tunnelling, diffusion or count of equivalent paths. Where two fragments meet, a constant is per site, and is to be multiplied by both coverages. The adsorbate's atoms vibrate harmonically on a rigid slab, with imaginary modes and those under 50 cm⁻¹ raised to that, which understates the entropy of what is loosely bound.", "°C": [200, 300, 400], "forward": {"rev-vdW-DF2_zero_point_change_to_the_top_eV": -0.06, "rev-vdW-DF2_prefactor_over_the_top_at_300_°C_per_s": "8.2e+12", "log10_rate_constant_per_s": {"rev-vdW-DF2": [11.4, 11.7, 11.9], "r²SCAN+rVV10": [11.2, 11.5, 11.8], "optB88-vdW": [11.1, 11.4, 11.7], "RPBE": [11.4, 11.7, 11.9], "range": [0.3, 0.3, 0.2], "range_without_RPBE": [0.3, 0.3, 0.2]}}, "backward": {"rev-vdW-DF2_zero_point_change_to_the_top_eV": -0.04, "rev-vdW-DF2_prefactor_over_the_top_at_300_°C_per_s": "2.9e+12", "log10_rate_constant_per_s": {"rev-vdW-DF2": [8.8, 9.5, 9.9], "r²SCAN+rVV10": [7.2, 8.1, 8.8], "optB88-vdW": [9.7, 10.2, 10.6], "RPBE": [8.9, 9.6, 10.0], "range": [2.5, 2.1, 1.8], "range_without_RPBE": [2.5, 2.1, 1.8]}}}, "in_rev-vdW-DF2": {"apart": {"AlH2(N(CH3)3)*": "Al to 2 Al and 2 Ir; H to 1 Ir", "AlH(N(CH3)3)*": "Al to 2 Al and 2 Ir; H to 1 Ir", "H*": "H to 1 Ir"}, "along_the_path": {"before": {"eV_against_the_top_on_the_structures_mesh": -0.22, "parting_Al1–H16_Å": 2.06, "bonded": "Al to 2 Al and 2 Ir; H to 1 Ir"}, "top": {"eV_against_the_top_on_the_structures_mesh": 0.0, "parting_Al1–H16_Å": 3.03, "bonded": "Al to 2 Al and 2 Ir; H to 1 Ir"}, "after": {"eV_against_the_top_on_the_structures_mesh": 0.0, "parting_Al1–H16_Å": 3.18, "bonded": "Al to 2 Al and 2 Ir; H to 2 Ir"}}, "at_the_top": {"bonds_to_the_slab_Å": {"Al1–Ir(s)": [2.49, 2.54], "Al1–Al(s)": [2.87, 3.08], "H16–Ir(s)": [1.72]}, "own_bonds_Å": {"Al1–N6": 2.09, "C2–N6": 1.48, "N6–C7": 1.49, "N6–C11": 1.49, "Al1–H15": 1.61}, "bader_charge_e": 1.1, "bader_charges_e": {"Al1": 2.05, "C2": 0.27, "N6": -1.13, "C7": 0.28, "C11": 0.28}, "work_function_eV": {"clean": 5.22, "with_it": 3.62}, "d_band_centre_of_the_bonded_atoms_when_clean_eV": -1.69, "largest_move_of_a_slab_atom_Å": 0.19, "wavenumbers_cm-1": "282i 41 45 54 124 141 174 231 258 264 284 304 322 366 414 415 495 513 705 802 977 981 1030 1081 1084 1213 1218 1229 1385 1387 1423 1424 1431 1439 1451 1453 1464 1529 1751 2906 2926 2931 2989 3008 3009 3018 3043 3045", "structure_Å": "Al1 0.00 0.00 1.91; C2 2.29 -1.61 3.20; H3 2.76 -1.95 4.14; H4 2.00 -2.49 2.60; H5 3.01 -1.02 2.62; N6 1.09 -0.79 3.51; C7 0.13 -1.62 4.28; H8 0.61 -1.97 5.21; H9 -0.75 -1.02 4.52; H10 -0.17 -2.48 3.68; C11 1.51 0.39 4.31; H12 2.01 0.05 5.24; H13 0.63 0.99 4.56; H14 2.21 0.99 3.72; H15 -1.06 0.68 2.91; H16 -1.76 -2.31 1.04; Al(s) -1.72 1.13 -0.09; Al(s) 1.85 -1.40 -0.12; Ir(s) 0.93 1.06 -0.14; Ir(s) -0.79 -1.40 -0.06"}}, "doubts": ["Some of these results are doubtful; see the notes after them."], "notes_on_the_results": {"doubts": ["AlH2(N(CH3)3)* is 0.96 eV higher in rev-vdW-DF2 in the lowest pose found with no bond past the usual limit."]}, "run_times": ["a search for a fragment's poses with the learned potential PET-MAD (80 atoms): 416 s on 16 vCPUs (AMD EPYC).", "a search for a step's saddles with the learned potential PET-MAD (80 atoms): 506 s on 16 vCPUs (AMD EPYC).", "rev-vdW-DF2 search for a saddle and its ends in our DFT code, with the learned potential PET-MAD choosing the steps, 4 runs (80 atoms): 96 to 378 s each on 16 vCPUs (AMD EPYC, Intel Xeon).", "rev-vdW-DF2 relaxation of a slab in our DFT code (64 atoms): 18 s on 16 vCPUs (AMD EPYC).", "rev-vdW-DF2 single point on a slab in our DFT code, with a search for lower electronic states, 3 runs (64 to 80 atoms): 13 to 264 s each on 16 vCPUs (AMD EPYC, Intel Xeon).", "r²SCAN+rVV10 single point on a slab in our DFT code, with a search for lower electronic states, 2 runs (64 to 80 atoms): 79 to 91 s each on 16 vCPUs (AMD EPYC).", "optB88-vdW single point on a slab in our DFT code, with a search for lower electronic states, 2 runs (64 to 80 atoms): 30 to 35 s each on 16 vCPUs (AMD EPYC).", "RPBE single point on a slab in our DFT code, with a search for lower electronic states, 2 runs (64 to 80 atoms): 19 to 25 s each on 16 vCPUs (AMD EPYC).", "searches for saddles and their ends with a learned potential, and not DFT (80 atoms): 27 s on one shared H100.", "rev-vdW-DF2 force constants of an adsorbate by finite differences in our DFT code, 3 runs (80 atoms): 395 to 670 s each on 16 vCPUs (AMD EPYC, Intel Xeon)."]}